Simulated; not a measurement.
{"formula": "MnGa2O4", "space_group": "Fd-3m", "property": "surface energy and band edges", "of": {"face": "(3 1 1)", "terminations": ["3 O, with O at 0.27 Å beneath it as cut", "Ga, with 3 O at 0.55 Å beneath it as cut"]}, "method": {"name": "r²SCAN+U (U = 1.7 eV on Mn) on a slab", "program": "dft"}, "notes": ["The cut breaks 15.2 Ga–O (2.00 Å) and 3.4 Mn–O (2.04 Å) bonds per nm², for the two new faces together.", "The slab's two sides differ, so its energy and stress are their means, and any pair of numbers is in the order of the terminations.", "With a U, the d or f electrons at a face may have several states, and no other was sought.", "The slab is bare and stoichiometric. A learned potential (PET-OMat) chose its cut.", "The remaining notes are on the crystal's structure and ground state.", "In our tests on oxides of divalent Mn or Ni, the gap in r²SCAN with a U was mostly too narrow, by up to 1.8 eV.", "r²SCAN+U can choose the wrong magnetic order, or give one to a crystal that really has none."], "caution": "Some of these results are doubtful; see the notes after them.", "structure": {"origin_choice": 2, "cell": {"a": 8.454}, "sites": [["Mn", "8a", 0.125, 0.125, 0.125], ["Ga", "16d", 0.5, 0.5, 0.5], ["O", "32e", 0.2642, 0.2642, 0.2642]], "relaxed_in": "r²SCAN+U (U = 1.7 eV on Mn)", "starting_structure": "a calculated one from the Open Quantum Materials Database", "slab": {"atoms": 98, "thickness_A": 17.8, "surface_cell": {"a": 5.98, "b": 10.35, "gamma": 106.8}}}, "values": {"mean_surface_energy_J_per_m2": null, "ionisation_energy_eV": null, "electron_affinity_eV": null}, "ground_state": {"method": "r²SCAN+U", "program": "dft", "energy_above_hull_meV_per_atom": 0, "magnetic_order": "antiferromagnetic"}, "notes_on_the_results": {"notes": ["As cut, the slab has an electric field inside, from a polar cut or from charge that passes between its sides, and it wasn't relaxed. Another termination of this face needn't have one. Such a field tilts a slab's levels, and makes its energy depend on its thickness. So its figures are unreliable, and none is given as a value."], "on_the_method": {"known_error": "None applies, since it gives no value."}}, "run_times": {"this_property": ["The learned potential PET-OMat, first guess at the structure, which DFT may not use (14 atoms): 10 s on 4 vCPUs (AMD EPYC).", "The learned potential PET-OMat, screening and relaxations of candidate slabs, 4 runs (at most 96 atoms): from 69 s (1 face) to 5.7 min (7 faces) on 16 vCPUs, summing to 11 min.", "r²SCAN+U relaxation in a fixed cell, 6 runs (spin-polarised, cell with vacuum): from 44 s (56 atoms, 6 k-points, 5 steps) to 7.9 min (140 atoms, 12 k-points, 6 steps) on 16 vCPUs (AMD EPYC), summing to 18 min.", "r²SCAN+U single point, 21 runs (spin-polarised): from 27 s (56 atoms, 6 k-points, cell with vacuum) to 26 min (84 atoms, 70 k-points, cell with vacuum) on 16 vCPUs (AMD EPYC), summing to 91 min.", "r²SCAN+U single point, 5 runs (spin-polarised): from 22 s (14 atoms, 80 k-points) to 58 s (14 atoms, 240 k-points) on 4 vCPUs (AMD EPYC), summing to 2.8 min.", "r²SCAN+U single point with band energies, 3 runs (spin-polarised, cell with vacuum): from 3.9 min (84 atoms, 20 k-points, bands at 22 k-points) to 11 min (140 atoms, 15 k-points, bands at 18 k-points) on 16 vCPUs (AMD EPYC), summing to 21 min.", "r²SCAN+U single point with band energies (14 atoms, 4×4×4 k-mesh, bands at 1 k-point, spin-polarised): 11 s on 4 vCPUs (AMD EPYC).", "HSE06 single point with band energies (14 atoms, 4×4×4 k-mesh, bands at 1 k-point, spin-polarised): 34 s on 16 vCPUs (AMD EPYC).", "HSE06 single point, 3 runs (spin-polarised, cell with vacuum): from 3.4 min (56 atoms, 6 k-points) to 12 min (84 atoms, 6 k-points) on 16 vCPUs (AMD EPYC), summing to 19 min.", "Together these used 43 vCPU-hours.", "These runs were for 7 cuts of its faces together."]}}